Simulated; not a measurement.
{"formula": "EuYIn2", "space_group": "P4/mmm", "property": "magnetic ground state among collinear orders", "method": {"name": "r²SCAN", "program": "dft", "known_error": "On compounds whose moments are Eu's in our tests, it told rightly whether a magnet has a net moment or is an antiferromagnet in 40 of 65, gave a net moment to 25 of the 51 antiferromagnets, and gave moments to all 6 that have no magnetic order. Its competing phases and elements may have used any of our builds. Put on one zero, their energies agreed within 0.13 meV per atom in nine of ten, but about one magnetic run in fifty ended in another state."}, "notes": ["The moments are spins alone, and a site's is that within a sphere whose radius is about 0.4 of its atom's shortest bond.", "r²SCAN puts Eu's filled 4f levels too high, which narrows the gap of a compound of divalent Eu or closes it, and its volume can be 5% too small.", "r²SCAN can choose the wrong magnetic order in a metal."], "caution": "Some of these results are doubtful; see the notes after them.", "structure": {"cell": {"a": 3.839, "c": 7.694}, "sites": [["Eu", "1a", 0, 0, 0], ["Y", "1b", 0, 0, 0.5], ["In", "2h", 0.5, 0.5, 0.2675]], "relaxed_in": "r²SCAN", "starting_structure": "a calculated one from the Alexandria database"}, "values": {"magnetic_order": "antiferromagnetic", "kind_of_order_is_decided_in_this_method": false, "net_moment_μB_per_formula_unit": 0.0, "site_moments_μB": {"Eu": [6.93, -6.93], "Y": [0.07, -0.07]}, "list_of_orders": [{"order": "the ground state's order (spins opposed in half of the Eu–Eu pairs at 3.85 Å and none at 7.65 Å)", "energy_meV_per_magnetic_atom": -2.1}, {"order": "spins opposed in none of the Eu–Eu pairs at 3.85 Å and all at 7.65 Å", "energy_meV_per_magnetic_atom": -1.9}, {"order": "spins opposed in half of the Eu–Eu pairs at 3.85 Å and all at 7.65 Å", "energy_meV_per_magnetic_atom": -0.1}, {"order": "parallel spins", "energy_meV_per_magnetic_atom": 0}, {"order": "spins opposed in all of the Eu–Eu pairs at 3.85 Å and all at 7.65 Å", "energy_meV_per_magnetic_atom": 18.5}]}, "ground_state": {"method": "r²SCAN", "program": "dft", "energy_above_hull_meV_per_atom": 4}, "notes_on_the_results": {"notes": ["By their coarse meshes of k-points, the list's energies can be several meV off.", "Learned potentials relaxed some other structures of this formula and put them higher, and DFT didn't calculate them, so one may still be lower.", "The magnetic order is undecided, since the lowest states are too close to rank with confidence. One of them has a net moment of 7.1 μB per formula unit, and the values are for another. Spins are opposed in half of the Eu–Eu pairs at 3.84 Å and in all at 5.43 Å. The spins form alternating (100) layers, 3.8 Å apart.", "This is the lowest state found from seven collinear starts. The list's distances and energies, per Eu, are from rougher runs with fewer k-points, on the structure relaxed from parallel spins. With the two compared states relaxed and with the full k-points, this state lies 3.0 meV per Eu below parallel spins. The list leaves out further states, from +4.5 up.", "By our own fit to the orders' energies, the couplings compete. So a non-collinear order, which this search leaves out, may be lower.", "In its magnetic order, a distortion strains the crystal by up to 0.4%, which is averaged out in the structure that is given."]}}